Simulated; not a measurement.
{"formula": "SrGaAlS4", "space_group": "P4/nbm", "property": "refractive index and optical absorption", "method": {"name": "r²SCAN by independent particles, moved to HSE06's gap, without excitons, local fields, phonons or spin–orbit coupling", "program": "dft", "known_error": "In our tests on 54 crystals with direct gaps over 1.2 eV, it missed the refractive index measured below the gap by 3% on average, while Abbe numbers were about a quarter too high, and absorption near the edge was often only half the measured."}, "notes": ["The onsets share the error of HSE06's gap. In our tests on 150 semiconductors to which it gave 1 to 4 eV, HSE06 missed the measured gap by 0.3 eV on average, and was up to about 1 eV too narrow in ionic ones.", "The remaining notes are on the crystal's structure and ground state.", "The gap in r²SCAN is typically 20 to 30% too narrow, by our tests."], "values": {"refractive_index_at_long_wavelengths": 2.14, "electronic_permittivity": 4.58, "refractive_index_at_589_nm": 2.21, "refractive_index_at_589_nm_by_polarisation": {"across c": 2.17, "along c": 2.29}, "birefringence_at_long_wavelengths": 0.108, "birefringence_at_589_nm": 0.122, "abbe_number": 23, "onset_of_direct_absorption_at_1_per_μm_eV": 4.3, "onset_above_band_gap_eV": 0.55, "onset_of_direct_absorption_at_10_per_μm_eV": 4.67, "direct_absorption_at_589_nm_per_μm": 0, "efficiency_of_an_ideal_solar_cell_0.5_μm_thick_by_direct_absorption_percent": 0.0}, "structure": {"origin_choice": 2, "cell": {"a": 7.487, "c": 5.948}, "sites": [["Sr", "2a", 0.25, 0.25, 0], ["Ga", "2d", 0.75, 0.25, 0.5], ["Al", "2c", 0.75, 0.25, 0], ["S", "8m", 0.0873, 0.9127, 0.2445]], "relaxed_in": "r²SCAN", "starting_structure": "a calculated one, made by putting other elements into a structure from the Materials Project or the Crystallography Open Database and relaxing it with the learned potential PET-OMat"}, "ground_state": {"method": "r²SCAN", "program": "dft", "energy_above_hull_meV_per_atom": 21, "magnetic_order": "none"}, "notes_on_the_results": {"notes": ["Every transition is moved up by 0.68 eV, which makes the least direct gap 4.11 eV, as in HSE06. The band gap in HSE06 is 3.74 eV, and without phonons nothing is absorbed between the two.", "The transition across r²SCAN's least direct gap, at Z, is forbidden or nearly so: its Kane energy 2|p|²/m is under 0.01 eV. The first transition at that point whose mean Kane energy is 1 eV or more lies 0.44 eV higher.", "Some polarisation reaches 1 per μm at 4.23 eV, and at 4.40 eV all of them do, a spread of 0.17 eV. By axis, it is first reached at 4.23 eV across c and 4.40 eV along c.", "Up to 11 eV, the mean ε₂, smoothed, has a peak of 11 at 7.4 eV."]}, "run_times": {"this_property": ["HSE06 single point with band energies (14 atoms, 16 k-points, bands at 2 k-points): 21 s on 16 vCPUs (AMD EPYC).", "r²SCAN single point with independent-particle optics, 2 runs (14 atoms, 48 k-points): 13 s (1 k-point for the optics, 38 empty bands) and 3.2 min (72 empty bands) on 4 vCPUs (AMD EPYC).", "Together these used 19 vCPU-minutes."]}}